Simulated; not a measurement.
{"formula": "RbNaMgP2O7", "space_group": "Cmc2_1", "property": "elastic stiffness", "method": {"name": "r²SCAN, from the stresses under small strains with the atoms relaxed, at 0 K", "program": "dft", "known_error": "In our tests of r²SCAN on semiconductors and insulators without moments, the bulk modulus was typically 6% from the measured one (167 crystals), and the shear modulus 4%, mostly too high (57)."}, "notes": ["The remaining notes are on the crystal's structure and ground state.", "A real form can lie above another if it is made at high pressure or temperature. DFT can also misrank two forms, as r²SCAN puts rutile above anatase, and hcp Co above bcc.", "The gap in r²SCAN is typically 20 to 30% too narrow, by our tests."], "caution": "Some of these results are doubtful; see the notes after them.", "values": {"bulk_modulus_GPa": null, "shear_modulus_GPa": null, "young_modulus_GPa": null, "poisson_ratio": null, "elastically_stable": null, "elastic_constants_GPa": null, "density_g_per_cm3": 2.75}, "structure": {"cell": {"a": 5.263, "b": 14.444, "c": 9.746}, "sites": [["Rb", "4a", 0, 0.1011, 0], ["Na", "4a", 0, 0.3611, 0.1942], ["Mg", "4a", 0, 0.1874, 0.4302], ["P", "4a", 0, 0.285, 0.7369], ["P", "4a", 0, 0.4445, 0.9092], ["O", "4a", 0, 0.2725, 0.5835], ["O", "4a", 0, 0.3963, 0.7566], ["O", "4a", 0, 0.4538, 0.38], ["O", "8b", 0.2369, 0.409, 0.9828], ["O", "8b", 0.2404, 0.2489, 0.8049]], "relaxed_in": "r²SCAN", "starting_structure": "a calculated one from the Materials Cloud three-dimensional crystals database, as copied in the data set Massive Atomic Diversity"}, "ground_state": {"method": "r²SCAN", "program": "dft", "energy_above_hull_meV_per_atom": 6, "magnetic_order": "none"}, "notes_on_the_results": {"notes": ["A strain of about 1% moves atoms by up to 0.39 Å, too far for the stresses to be taken as linear in it, so there are no reliable elastic constants. The crystal is very soft along that motion, or unstable. Atoms of the site O5, counting that element's sites in the structure's order, move furthest, one of them roughly along [10−1], under the strain ε₂ = +1%, ε₅ = −1.5% (x along a and y in the plane of a and b).", "A linear fit to the stresses all the same gives, in GPa, C₁₁ = 140, C₁₂ = 13.3, C₁₃ = 11.3, C₂₂ = 46.7, C₂₃ = 19.6, C₃₃ = 57.2, C₄₄ = 25.7, C₅₅ = 25.1, C₆₆ = 5.9 (atoms relaxed under strains of about 1%, x along a and y in the plane of a and b). Hill's mean of those gives a bulk modulus of 34.4 GPa and a shear modulus of 19.8 GPa. These numbers may be far off, and don't count as results.", "The remaining notes are on the crystal's structure and ground state.", "The crystal lies 6 meV per atom above another structure of this formula, a measured one (COD 4127085) in space group Pna2_1."]}, "run_times": {"this_property": ["r²SCAN relaxation in a fixed cell for the elastic constants, 6 runs (24 atoms, 48 k-points): from 29 s (6 steps) to 64 s (11 steps) on 16 vCPUs (AMD EPYC), summing to 4.8 min."]}}